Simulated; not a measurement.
{"formula": "Fr2NaScBr6", "space_group": "Fm-3m", "property": "relaxed structure and formation energy", "method": {"name": "r²SCAN+rVV10", "program": "dft", "known_error": "On compounds with a large volume per atom in our tests, it missed measured formation enthalpies by 0.06 eV per atom and volumes by 1.7% on average."}, "notes": ["A learned potential took the relaxation's first steps, and DFT finished it. No distortion of lower symmetry was looked for, except any that an order of spins or orbitals brings, so the crystal may be unstable against one.", "The values with spin–orbit coupling rest on a further run, with no atom moved. All the others leave it out.", "The hull is built from a list of measured and predicted phases of these elements, in the same method. Most of those were relaxed by a learned potential and then loosely by DFT, which in a few left the potential's cell as it was.", "Our list of phases has no other structure of this formula, so none was compared.", "Nearly all the compounds of Fr from which the hull is built are copies of like elements' compounds, so a missing competing phase is likelier than usual.", "Francium has no stable isotope, so this crystal is radioactive.", "The gap of a halide in r²SCAN+rVV10 is typically 25 to 35% too narrow, by our tests."], "structure": {"cell": {"a": 11.039}, "sites": [["Fr", "8c", 0.25, 0.25, 0.25], ["Na", "4a", 0, 0, 0], ["Sc", "4b", 0.5, 0.5, 0.5], ["Br", "24e", 0.2605, 0, 0]], "relaxed_in": "r²SCAN+rVV10", "before_relaxation": {"source": "a guess, made by putting other elements into another crystal's structure, with its cell estimated from like compounds, by learned potentials and a fit to DFT's volumes", "space_group": "Fm-3m", "cell": {"a": 11.191}, "sites": [["Fr", "8c", 0.25, 0.25, 0.25], ["Na", "4a", 0, 0, 0], ["Sc", "4b", 0.5, 0.5, 0.5], ["Br", "24e", 0.2608, 0, 0]]}}, "values": {"formation_energy_eV_per_atom": -2.015, "energy_above_hull_meV_per_atom": 0, "band_gap_eV": 3.55, "gap_is_direct": false, "least_direct_gap_eV": 3.57, "density_g_per_cm3": 4.9, "volume_Å3_per_atom": 33.63, "magnetic_order": "none", "formation_energy_with_spin_orbit_eV_per_atom": -2.012, "band_gap_with_spin_orbit_eV": 3.46, "least_direct_gap_with_spin_orbit_eV": 3.48, "dimensions_of_bonding": 3, "is_polar": false, "nearest_neighbours_Å": {"Sc–Br": 2.64, "Na–Br": 2.88, "Fr–Br": 3.9}, "neighbours": {"Fr": "12 Br at 3.90 Å [FrBr₁₂ cuboctahedron]", "Na": "6 Br at 2.88 Å [NaBr₆ octahedron]", "Sc": "6 Br at 2.64 Å [ScBr₆ octahedron]", "Br": "1 Sc at 2.64 Å, 1 Na at 2.88 Å and 4 Fr at 3.90 Å"}, "lowest_mixture_of_other_formulas": [{"formula": "Fr3Sc2Br9", "space_group": "P6_3/mmc", "share_of_atoms": 0.7, "formation_energy_eV_per_atom": -2.058, "structure_is_by_analogy": true}, {"formula": "NaBr", "space_group": "Fm-3m", "share_of_atoms": 0.2, "formation_energy_eV_per_atom": -1.8, "structure_is_from": "the Materials Project"}, {"formula": "FrBr", "space_group": "Pm-3m", "share_of_atoms": 0.1, "formation_energy_eV_per_atom": -1.992, "structure_is_by_analogy": true}], "energy_above_that_mixture_meV_per_atom": -16}, "notes_on_the_results": {"notes": ["Through its 6 Br, Na shares corners with 6 Sc. Through its 6 Br, Sc shares corners with 6 Na. That count leaves out Fr.", "The formation energy is relative to bcc Fr (a calculated form, as the solid has never been made), bcc Na, hcp Sc (ferromagnetic in r²SCAN+rVV10, unlike the real metal; the moments lower that metal by about 40 meV per Sc atom) and solid Br₂.", "The relaxed crystal is itself among the listed phases, one built by analogy with a form of Cs₂NaScBr₆.", "No moments survive from a start with parallel spins.", "The band gap is indirect, from Γ to X. The least direct gap lies at X."]}, "run_times": {"relaxation_and_ground_state": ["The learned potential PET-MAD, first guess at the structure, which DFT may not use (10 atoms): 9 s on 4 vCPUs (AMD EPYC).", "r²SCAN+rVV10 single point, 3 runs (10 atoms): from 24 s (16 k-points) to 53 s (3×3×3 k-mesh, spin-polarised) on 4 vCPUs (Intel Xeon), summing to 1.9 min.", "r²SCAN+rVV10 relaxation (10 atoms, 3×3×3 k-mesh, 5 steps): 75 s on 4 vCPUs (Intel Xeon).", "r²SCAN+rVV10 single point with band energies, 2 runs (10 atoms, 3×3×3 k-mesh): 28 s (bands at 6 k-points) and 31 s (bands at 21 k-points) on 4 vCPUs (Intel Xeon).", "r²SCAN+rVV10+SOC single point with band energies (10 atoms, 16 k-points, bands at 9 k-points): 35 s on 16 vCPUs (Intel Xeon).", "Together these used 27 vCPU-minutes."]}}